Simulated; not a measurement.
{"material": "amorphous As₃₆Ga₆Te₅₈", "nominal_atomic_percent": {"As": 36.0, "Ga": 6.0, "Te": 58.0}, "how_its_cells_were_made": "A learned potential (a NEP) cooled 6 melts of about 100 atoms (starting temperature 1200 K) at 0.7 K/ps, under 0.3 GPa, and another, PET-MAD, annealed them. VASP, in r²SCAN+rVV10 without spin, then relaxed each glass's atoms and volume at 0 K. The melts were cooled under a load, which was chosen to bring six trial glasses near their measured densities. So fast a quench leaves more disorder than a real glass has, and the composition may really crystallise or unmix.", "cell": "Number 6 of 6. One cell's values scatter about the glass's.", "atoms_in_the_cell": {"As": 36, "Ga": 6, "Te": 58}, "structure": {"method": "A learned potential's quench, last relaxed in r²SCAN+rVV10 by our DFT code.", "cubic_cell_side_angstrom": 14.763, "positions_angstrom": {"As": [[9.98, 13.93, 2.12], [5.07, 13.55, 9.17], [5.49, 10.54, 8.1], [0.3, 9.14, 9.31], [6.56, 4.47, 4.7], [7.27, 9.08, 13.62], [7.45, 3.21, 8.41], [10.62, 10.59, 12.58], [9.98, 6.17, 14.6], [0.91, 0.81, 8.07], [9.01, 3.28, 6.45], [10.19, 5.3, 7.31], [2.96, 9.54, 13.09], [3.43, 10.57, 10.88], [7.65, 13.63, 6.8], [11.55, 4.21, 14.55], [8.61, 0.62, 9.91], [8.66, 6.93, 6.25], [1.79, 7.54, 12.12], [1.35, 7.83, 4.52], [11.35, 0.09, 5.65], [1.97, 0.47, 0.0], [2.43, 7.97, 9.74], [11.98, 12.68, 2.99], [14.37, 8.63, 11.69], [12.85, 0.5, 10.72], [6.8, 11.38, 6.13], [2.73, 0.26, 2.39], [0.51, 2.42, 0.54], [10.8, 10.62, 3.77], [10.64, 14.09, 10.91], [10.2, 7.26, 4.35], [7.51, 13.24, 9.24], [8.4, 5.11, 1.6], [9.94, 9.73, 1.58], [0.43, 10.04, 1.69]], "Ga": [[0.75, 13.07, 4.93], [12.76, 14.0, 14.25], [8.4, 2.95, 13.05], [13.54, 5.19, 13.48], [2.61, 3.8, 12.76], [5.86, 13.34, 2.62]], "Te": [[10.12, 12.78, 6.72], [9.85, 1.16, 3.82], [5.66, 8.49, 11.61], [0.93, 10.93, 13.94], [10.72, 4.74, 3.78], [4.6, 11.94, 4.61], [1.48, 2.26, 3.54], [12.6, 11.62, 0.69], [10.23, 14.16, 13.48], [14.32, 0.72, 4.85], [6.1, 5.8, 0.31], [9.66, 9.14, 7.31], [1.39, 12.37, 2.51], [13.92, 11.38, 6.21], [13.16, 9.48, 4.32], [4.91, 12.36, 0.38], [5.28, 1.17, 2.37], [3.08, 13.8, 6.04], [8.47, 2.58, 0.87], [2.59, 5.52, 4.85], [13.44, 6.26, 11.03], [7.46, 9.34, 9.51], [14.22, 13.58, 12.15], [2.71, 8.68, 2.4], [7.17, 0.88, 11.99], [8.21, 8.2, 2.9], [1.26, 11.56, 9.64], [14.02, 6.87, 7.08], [14.21, 4.4, 5.84], [14.63, 3.17, 8.57], [5.16, 2.3, 5.09], [1.81, 5.62, 8.79], [4.77, 8.41, 6.79], [10.89, 11.58, 10.15], [0.39, 6.6, 0.26], [3.81, 4.71, 10.6], [13.48, 14.14, 8.42], [6.81, 5.01, 12.53], [11.35, 7.83, 9.32], [9.82, 8.2, 11.71], [2.7, 5.08, 0.31], [11.64, 7.75, 1.13], [0.09, 3.0, 12.63], [5.0, 6.3, 3.59], [3.97, 1.71, 13.61], [4.43, 1.34, 9.38], [11.07, 1.99, 7.44], [5.6, 9.74, 0.86], [8.23, 11.5, 13.27], [4.73, 12.71, 11.64], [8.2, 12.35, 3.17], [8.76, 5.17, 9.53], [13.35, 5.21, 3.06], [2.06, 0.44, 10.43], [13.01, 1.23, 1.1], [2.24, 9.49, 6.39], [5.51, 4.52, 7.16], [10.82, 3.42, 12.17]]}}, "density": {"method": "The volume that VASP's r²SCAN+rVV10 gave after the learned potential's quench.", "known_error": "It was about 4% under the measured density in 32 chalcogenide glasses and films.", "g_per_cm3": 5.43}, "thermal_conductivity": {"method": "Calculated by the harmonic theory of Allen and Feldman, in r²SCAN+rVV10 without spin, by our plane-wave PAW DFT code. That relaxed the cell's atoms again at its volume, to 0.003 eV/Å, and found its force constants by perturbation theory, at 420 eV and Γ. They were interpolated to 4×4×4 wavevectors. The long-ranged forces of the Born charges are left out in this cell, where the filled and empty levels at that k-point, which may be a defect's, lie within 0.5 eV, and the levels there are smeared by 0.05 eV. A mode's diffusivity sums its couplings to the others by the heat flux, and we gave that sum's delta function a Gaussian's standard deviation of 0.3 meV, which is four spacings of the lower half of the modes. The modes have Bose–Einstein statistics, and the structure is frozen at every temperature. Anharmonicity, the long free paths of sound waves, any electrons' heat and a film's interfaces are left out.", "known_error": "It usually reads low, and it failed its check on changes. For about 35 chalcogenide glasses and films at room temperature, it gave a median of about 0.75 of the measured value, and 0.6 to 1.15 for eight in ten. Most bulk selenides read about 0.7, as did Ge₂Sb₂Te₅, the best-measured film, while one laboratory's films and two Te-rich glasses mostly read high. It followed the changes among bulk Ge–Ga–Se glasses, but among like tellurides it did worse than assuming none. Other temperatures are unchecked, and many such glasses soften or crystallise below 600 K.", "at_300_k_w_per_m_k": 0.148, "along_x_y_and_z_at_300_k_w_per_m_k": [0.145, 0.138, 0.163], "by_temperature_w_per_m_k": {"100 K": 0.14, "150 K": 0.145, "200 K": 0.147, "250 K": 0.148, "300 K": 0.148, "400 K": 0.149, "500 K": 0.149, "600 K": 0.149}}, "run_times": ["r²SCAN+rVV10 relaxation, perturbation theory and Allen–Feldman sums in our DFT code (100 atoms): 4,156 s on 16 vCPUs (AMD EPYC)."]}